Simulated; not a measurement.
{"material": "amorphous Y₀.₆Dy₀.₄O₁.₂₉N₀.₁₄ on GaN", "family": "amorphous insulators on GaN and silicon carbide", "design": {"channel": "GaN", "host": "Y", "guest": "Dy", "share": 0.4, "nitrogen": 0.1}, "what": "band alignment of amorphous Y₀.₆Dy₀.₄O₁.₂₉N₀.₁₄ on GaN(0001)", "method": "The line-up is the mean of 10 stacks in r²SCAN, and the insulator's edges are the median of 6 vibrating cells in dielectric-dependent PBE0. All were quenched with the learned potential PET-MAD. The channel's edges are HSE06's, with spin–orbit coupling. The code is our DFT code, but for the channel's lattice and spin–orbit shift and the permittivity, which are VASP's. The interfaces are abrupt, with no interlayer. A stack has a gap if r²SCAN gives it over 0.3 eV at its one k-point. The others are averaged in, and the barriers are unsound if they are the majority. The optical permittivity is from r²SCAN in VASP.", "check_against_measurements": {"summary": "Barriers for holes were compared with 18 photoemission values from three groups, mostly of simple oxides on GaN. A change of insulator within one group's values was 0.63 eV off, against 1.03 eV for predicting no change, but among the metal oxides alone it was hardly better than predicting no change. Barriers for electrons failed the same check (1.6 eV off, no better than no change), and oxynitrides, the interface's own dipole and the other properties are unchecked.", "properties": {"barrier for holes": {"bar": "missed, with an error in a change of 0.63 eV, where 0.5 was allowed and predicting no change gives 1.03", "least_change_taken_as_resolved": "0.65 eV"}}, "failed": {"barrier for electrons": "an error in a change of 1.63 eV, against a bar of 0.50 and 1.60 for predicting no change"}}, "known_limit": "Against 12 measured cases on GaN and SiC, ten of this method's conduction edges were within about 0.8 eV, as often high as low. MgO's was about 3 eV too low, and that of an oxide of Al and Ti 1.5 eV too high. So a change in the barrier for electrons between insulators was no better than predicting none. Where our DFT code holds a lanthanide's 4f shell in the core, it uses pslibrary's PAW files with an added f projector. That projector was set by agreement with VASP, so a repeat in VASP isn't wholly independent.", "caveats": ["The learned potential treated Dy as Y. DFT has Dy with its 4f shell in the core, so the edges leave out any 4f levels.", "By our own rule, a cell is partly crystallised if its cations' strongest Bragg peak is over half a perfect crystal's. Glassy ones have 0.15 to 0.4 of it, and some lie between.", "The hybrid's gaps of these glasses can miss those of real films by about 2 eV either way. Silica's is 9.9 eV against a measured 8.9 (Afanas'ev and Stesmans, 2000), and MgO's barriers on GaN are 2.3 eV for holes and 0.1 for electrons, against a measured 1.2 and 2.8 (Supardan and colleagues, 2019)."], "percent_of_stacks_with_a_gap": 100.0, "channel_gap_ev": 3.154, "values": {"electron_barrier_ev": 1.213, "hole_barrier_ev": -0.283, "insulator_gap_ev": 4.084, "density_g_cm3": 6.082, "optical_permittivity": 4.001}, "standard_errors_of_sampling": {"electron_barrier_ev": 0.119, "hole_barrier_ev": 0.141, "insulator_gap_ev": 0.125, "density_g_cm3": 0.034, "optical_permittivity": 0.018}, "partly_crystallised_but_counted_with_the_rest": {"stacks": "3 of 10", "cells_of_the_glass": "1 of 6"}, "definitions": "The barrier for holes is the channel's valence edge less the insulator's, and that for electrons is the insulator's conduction edge less the channel's. By our own rule, the glass's valence edge passes over one filled level for every 20 anions, which in oxides usually puts it 0.2 to 0.7 eV under the highest, and with nitrogen can put it further. Its conduction edge passes over up to as many empty levels that are spread over fewer than ten atoms.", "run_times": ["r²SCAN and HSE06 on the channel's crystal in our DFT code (4 atoms): 11 s on 16 vCPUs (Intel Xeon).", "melt, quench and vibrations of the glass with PET-MAD, 6 runs (97 atoms): 1,072 to 1,913 s each on 4 vCPUs (AMD EPYC, Intel Xeon).", "r²SCAN relaxation of the glass in our DFT code, 6 runs (97 atoms): 138 to 640 s each on 16 vCPUs (AMD EPYC, Intel Xeon).", "levels of the glass in our DFT code, once with HSE06 and twice with dielectric-dependent PBE0, 6 runs (97 atoms): 222 to 451 s each on 16 vCPUs (AMD EPYC, Intel Xeon).", "melt and quench of the insulator on the channel with PET-MAD, 10 runs (281 atoms): 1,366 to 1,872 s each on 16 vCPUs (AMD EPYC, Intel Xeon).", "r²SCAN relaxation of the stack in our DFT code, 10 runs (371 atoms): 379 to 1,293 s each on 16 vCPUs (AMD EPYC, Intel Xeon)."]}